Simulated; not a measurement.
{"formula": "Ca2FeO4", "space_group": "I4_1/acd", "property": "magnetic ground state among collinear orders", "method": {"name": "r²SCAN+U (U = 2.5 eV on Fe)", "program": "dft", "known_error": "On oxides and halides with a U in our tests, it told rightly whether a magnet has a net moment or is an antiferromagnet in 158 of 184, missed measured ordered moments by 0.3 μB on average, and gave an order to 10 of 11 that really have none. Its competing phases and elements may have used any of our builds. Put on one zero, their energies agreed within 0.13 meV per atom in nine of ten, but about one magnetic run in fifty ended in another state."}, "notes": ["The moments are spins alone, and a site's is that within a sphere whose radius is about 0.4 of its atom's shortest bond.", "A label such as O2 counts that element's sites, in the structure's order.", "The polarisation is averaged over about 0.1 eV."], "caution": "Some of these results are doubtful; see the notes after them.", "values": {"magnetic_order": "ferromagnetic", "kind_of_order_is_decided_in_this_method": false, "net_moment_μB_per_formula_unit": 4.0, "magnetisation_T": 0.56, "site_moments_μB": {"Fe": 3.42, "O2": 0.08}, "spin_polarisation_at_fermi_level_percent": 100, "whole_band_gap_of_the_insulating_spin_eV": 1.47, "list_of_orders": [{"order": "spins opposed in none of the Fe–Fe pairs at 3.74 Å, none at 5.28 Å and all at 6.52 Å", "energy_meV_per_magnetic_atom": -0.7}, {"order": "spins opposed in none of the Fe–Fe pairs at 3.74 Å, none at 5.28 Å and half at 6.52 Å", "energy_meV_per_magnetic_atom": -0.3}, {"order": "parallel spins", "energy_meV_per_magnetic_atom": 0}, {"order": "spins opposed in 1/4 of the Fe–Fe pairs at 3.74 Å, half at 5.28 Å and 3/4 at 6.52 Å", "energy_meV_per_magnetic_atom": 16.9}, {"order": "spins opposed in all of the Fe–Fe pairs at 3.74 Å, none at 5.28 Å and half at 6.52 Å", "energy_meV_per_magnetic_atom": 276}]}, "structure": {"origin_choice": 2, "cell": {"a": 5.283, "c": 23.832}, "sites": [["Ca", "16d", 0, 0.25, 0.0521], ["Fe", "8a", 0, 0.25, 0.375], ["O", "16d", 0, 0.25, 0.2933], ["O", "16f", 0.2203, 0.4703, 0.125]], "relaxed_in": "r²SCAN+U (U = 2.5 eV on Fe)", "starting_structure": "a calculated one from the Alexandria database"}, "ground_state": {"method": "r²SCAN+U", "program": "dft", "energy_above_hull_meV_per_atom": 5}, "notes_on_the_results": {"notes": ["By their coarse meshes of k-points, the list's energies can be several meV off.", "The magnetic order is undecided, since the lowest states are too close to rank with confidence. One of them has opposed spins and no net moment, and the values are for another. The pairs that O bridges at over 140° are Fe–O–Fe at 3.74 Å (166°).", "This is the lowest state found from ten collinear starts. The list's distances and energies, per Fe, are from rougher runs with fewer k-points, on the structure relaxed from parallel spins. With the two compared states relaxed and with the full k-points, the best other state (spins opposed in 1/4 of the pairs at 3.74 Å, half at 5.28 Å and 3/4 at 6.52 Å) lies 3.4 meV per Fe higher. The gap depends on the order: in r²SCAN+U and on the same k-points, another state, with opposed spins and no net moment, has a gap of 0.31 eV. The list leaves out further states, from +130 up.", "The best other state, which lay at +16.9 meV per Fe in the rougher runs, has relaxed into a structure that differs from the ground state's by a strain of up to 2.1% and shifts of up to 0.30 Å. A start with parallel spins that is relaxed from there reaches no clearly lower form.", "The Fe ions lie on a symmetry axis and, by a rough count from the net moment, may have their d level partly filled, and no run started from a Jahn–Teller distortion that alternates from ion to ion. So r²SCAN+U could have missed a gap that needs such a distortion, or an order of the orbitals or charges.", "The electrons with a U may settle in several states, and this is the lowest that a search found in this cell.", "It is a half-metal, with its gap in the minority spin.", "The crystal comes out as a metal with its U, which suits insulators: a U favours moments, and an order of charges or orbitals that would open a gap can be missed."]}}